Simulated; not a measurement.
{"formula": "Zn", "space_group": "P6_3/mmc", "property": "relaxed structure and ground state", "method": {"name": "HSEsol", "program": "dft", "in_general": "The crystal is relaxed with density functional theory in a plane-wave PAW code, using HSEsol, a hybrid of PBEsol with a quarter of exact exchange at short range, with spin. DFT starts from a learned potential's guess (PET-MAD or PET-OMat) where that lies near the starting structure, and from the starting structure too where the guess goes far. A few collinear magnetic orders are tried wherever a moment survives, and the relaxation keeps the starting symmetry unless such an order lowers it. All this is at 0 K, for perfectly ordered crystals, without zero-point energy, spin–orbit coupling, a Hubbard U or long-range dispersion forces. Here r²SCAN relaxes each crystal first and searches its magnetic orders. HSEsol then relaxes it again on a coarser k-mesh, and its energy is corrected to the usual mesh by the change that r²SCAN shows between the two. In HSE06, where we tested it, that leaves an error of about 2 meV per atom in an insulator, and up to 20 in a metal. Where both functionals give a crystal no moments and a gap of over 0.15 eV, and r²SCAN shows that the coarser mesh displaces its structure, that is corrected in the same way.", "caveats": ["HSEsol keeps HSE06's screening length, which HSE06's authors chose partly by its agreement with 13 solids' measured band gaps."]}, "notes": ["HSEsol began from r²SCAN's result, and ran on a coarser k-mesh. Its energy is corrected to the usual mesh by the change that r²SCAN shows between the two, which in a metal leaves it uncertain by 5 to 20 meV per atom."], "structure": {"cell": {"a": 2.605, "c": 4.969}, "sites": [["Zn", "2c", "1/3", "2/3", 0.25]], "relaxed_in": "HSEsol", "starting_structure": "a measured one from the Crystallography Open Database", "before_relaxation": {"space_group": "P6_3/mmc", "cell": {"a": 2.665, "c": 4.947}, "sites": [["Zn", "2c", "1/3", "2/3", 0.25]]}}, "values": {"volume_Å3_per_atom": 14.6, "density_g_per_cm3": 7.43, "formation_energy_eV_per_atom": 0.0, "band_gap_eV": 0.0, "magnetic_order": "none"}, "measured": ["Measured at an unlisted temperature: a = 2.665 Å and c = 4.947 Å (Wyckoff, Crystal Structures, volume 1, 1963; COD 9008522). The relaxed volume is 4.0% smaller."], "notes_on_the_results": {"notes": ["Relaxed Zn: space group P6_3/mmc, 2 atoms in the primitive cell, 14.60 Å³ per atom, 7.43 g/cm³", "Neighbours: Zn has 12 Zn (6 at 2.61 and 6 at 2.90 Å) [anticuboctahedron].", "DFT ends in this structure both from the starting structure and from a learned potential's guess.", "Formation energy: 0.000 eV per atom, from hcp Zn (space group P6_3/mmc).", "Magnetism: no moments. No lower state with moments came from a search in r²SCAN.", "r²SCAN had relaxed the crystal to 14.34 Å³ per atom.", "Band gap (HSEsol): none, so it is a metal."]}, "run_times": {"this_calculation": ["r²SCAN single point, 6 runs (2 atoms): from 1 s (2,304 k-points, light settings) to 4 s (2,304 k-points, spin-polarised, light settings) on 4 vCPUs (AMD EPYC), summing to 13 s.", "r²SCAN relaxation, 6 runs (2 atoms): from 3 s (1,568 k-points, 2 steps) to 25 s (3,610 k-points, 12 steps) on 4 vCPUs (AMD EPYC), summing to 69 s.", "HSEsol relaxation (2 atoms, 1,800 k-points, 9 steps): 6.5 min on 16 vCPUs (AMD EPYC).", "Together these used 1.8 vCPU-hours."]}}